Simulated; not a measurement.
{"formula": "Sc3GaC", "space_group": "Pm-3m", "property": "vacancy", "of": {"defect": "Ga vacancy", "charge": 0}, "method": {"name": "r²SCAN supercell, relaxed in a fixed cell", "program": "dft", "known_error": "In 25 pure metals the vacancy's energy was 0.3 eV from the measured one on average and up to 1.1 eV off; no alloy or metallic compound was checked, and of magnetic compounds only two oxides, whose O vacancies were 0.3 and 0.9 eV too high."}, "caution": "The crystal's structure or ground state is in some doubt; see the notes after the results.", "values": {"formation_energy_with_its_atom_put_in_its_element_eV": null, "element_as": null, "change_of_net_moment_muB": null}, "structure": {"cell": {"a": 4.467}, "sites": [["Sc", "3c", 0, 0.5, 0.5], ["Ga", "1a", 0, 0, 0], ["C", "1b", 0.5, 0.5, 0.5]], "relaxed_in": "r²SCAN", "starting_structure": "a calculated one from the Materials Project"}, "ground_state": {"method": "r²SCAN", "program": "dft", "energy_above_hull_meV_per_atom": 0, "magnetic_order": "none"}, "notes_on_the_results": {"notes": ["Its energy isn't settled. It seems to shift the Fermi level of so small a supercell, which can make its energy far too high. In a supercell of 50 atoms that repeats every 10.0 Å, the calculation gave 4.03 eV for the vacancy, against α-Ga (space group Cmce). A lone vacancy's energy in this crystal may be very different, so nothing here counts as a value. A learned potential (PET-OMat) gave DFT its first guess.", "The remaining notes are on the crystal's structure and ground state.", "The ground state's bands, in r²SCAN, touch or overlap only slightly, and that functional can close a real gap."]}, "run_times": {"this_property": ["The learned potential PET-OMat, relaxations of a supercell with a vacancy (49 atoms, 1 defect position): 27 s on 16 vCPUs (AMD EPYC).", "r²SCAN relaxation in a fixed cell, 2 runs (3×3×3 k-mesh, 4 steps): 23 s (50 atoms) and 27 s (49 atoms) on 16 vCPUs (AMD EPYC).", "r²SCAN single point, 4 runs (49 atoms): from 22 s (3×3×3 k-mesh) to 2.5 min (3×3×3 k-mesh, spin-polarised) on 16 vCPUs (AMD EPYC), summing to 7.2 min.", "r²SCAN single point, 2 runs (5 atoms): 10 s (270 k-points) and 41 s (1,800 k-points) on 4 vCPUs (AMD EPYC).", "Together these used 2.3 vCPU-hours.", "Its runs, timed or not, include those on the perfect crystal, but not any shared ones behind its element's energy."]}}